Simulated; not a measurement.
{"formula": "Ba2YCu4O8", "space_group": "Cmmm", "property": "the elastic constants, and the bulk, shear and Young's moduli", "method": {"name": "small strains, starting from the crystal as relaxed in vdW-DF-cx", "program": "VASP 6.6.1", "run_in": "vdW-DF-cx", "as_run": ["VASP strained the relaxed crystal, in vdW-DF-cx."], "by_quantity": ["bulk modulus: vdW-DF-cx, Hill's mean"], "in_general": "The cell is strained slightly along each independent direction, its atoms are relaxed, and the elastic constants are read from the stresses, in the ground state's own method and magnetic order. The moduli are Hill's means for a dense polycrystal at 0 K. They say how a perfect crystal gives at first, and nothing of when it yields or breaks. Our DFT code, VASP or ABINIT gives the forces and stresses, and our own scripts fit the constants to them. Outside our DFT code they also relax the atoms, and they correct VASP's stress for its cutoff."}, "notes": ["VASP strained the relaxed crystal, in vdW-DF-cx."], "caution": "Some of these results are doubtful; see the notes after them.", "values": {"bulk_modulus_in_GPa": 121, "shear_modulus_in_GPa": 47, "Young's_modulus_in_GPa": 125}, "structure": {"cell": {"a": 3.872, "b": 26.849, "c": 3.826}, "sites": [["Ba", "4i", 0, 0.1357, 0], ["Y", "2a", 0, 0, 0], ["Cu", "4j", 0, 0.2871, 0.5], ["Cu", "4j", 0, 0.438, 0.5], ["O", "4i", 0, 0.4474, 0], ["O", "4j", 0, 0.0529, 0.5], ["O", "4j", 0, 0.2171, 0.5], ["O", "4j", 0, 0.3555, 0.5]], "relaxed_in": "vdW-DF-cx", "starting_structure": "a measured one from the Crystallography Open Database"}, "notes_on_the_results": {"notes": ["Elastic constants in GPa (atoms relaxed under strains of about 2%, x along a and y in the plane of a and b): C₁₁ = 268, C₁₂ = 82.2, C₁₃ = 112, C₂₂ = 165, C₂₃ = 60.1, C₃₃ = 193, C₄₄ = 16.4, C₅₅ = 76.3, C₆₆ = 56.2.", "A polycrystal, by Hill's mean: bulk modulus 121 GPa, shear modulus 47.2 GPa, Young's modulus 125 GPa, Poisson's ratio 0.33. The crystal is so anisotropic that the mean is only a rough guide, since Reuss's and Voigt's bounds put the shear modulus between 39.8 and 54.6 GPa.", "A strain moves atoms by up to 0.12 Å, so a constant may depend on the strain's size."]}, "run_times": {"this_calculation": ["The learned potential PET-OMat, finite-difference Hessian to precondition DFT's relaxation, 7 runs (15 atoms): 8 to 11 s each on 4 vCPUs, summing to 67 s.", "VASP, vdW-DF-cx relaxation in a fixed cell for the elastic constants, 7 runs (15 atoms, 15×15×15 k-mesh): from 73 min (3 steps) to 3.8 h (5 steps) on 32 vCPUs, summing to 16 h.", "VASP, vdW-DF-cx single point for the elastic constants (15 atoms, 15×15×15 k-mesh): 27 min on 32 vCPUs (Intel Xeon).", "Together these used 539 vCPU-hours."]}}